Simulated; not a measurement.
{"formula": "CaZn3Al", "space_group": "I4mm", "property": "optical response and colour of a metal", "method": {"name": "r²SCAN", "program": "dft", "known_error": "In our tests on 21 metals, its reflectance near 633 nm missed the measured one by 4 percentage points in the median, but by 19 to 28 in copper, TiN and AuAl₂, and in an earlier test by 38 in VN."}, "notes": ["The spectrum is that of independent particles, without local fields or spin–orbit coupling. The free electrons' damping isn't calculated, but taken as 0.1 eV. The transitions between bands are smeared by 0.1 eV, and their lifetimes, which would smooth peaks and dips, are left out.", "A reflectance is a flat surface's at normal incidence, and the colour is that of its mirror reflection in daylight. They and ε are means over polarisations. The film is free-standing and has that mean ε, and the sunlight is AM1.5G. The sphere is far smaller than the wavelength, and a value for a range is a mean over photon energy. The dip is the lowest clear local minimum from 390 to 750 nm, and its place is only rough.", "The lowest plasmon is taken as the first energy at which ε₁ rises through zero with an ε₂ under 2, or under 5 if that zero is sharp. The strongest peak of energy loss can lie far higher. Over 8 eV ε₁ often grazes zero, so the plasmon can be many eV wide, and another zero could have counted. Its energy hasn't been tested against measurement."], "values": {"unscreened_plasma_energy_of_free_electrons_eV": 6.86, "least_unscreened_plasma_energy_over_polarisations_eV": 6.65, "polarisation_of_plasmon_and_onset": "none, as they are those of the mean ε", "lowest_plasmon_eV": 12.12, "interband_onset_eV": null, "reflectance_percent": {"450 nm": 50, "550 nm": 65, "633 nm": 64, "650 nm": 67}, "permittivity_at_633_nm": {"ε1": -8.6, "ε2": 12}, "dip_in_reflectance": {"wavelength_nm": 420, "reflectance_percent": 46}, "interband_ε2": {"0.5 eV": 40, "0.75 eV": 29, "1 eV": 23, "1.25 eV": 20, "1.5 eV": 18, "2 eV": 12, "3 eV": 13, "5 eV": 4.5}, "plasmonic_quality_−ε1/ε2_at_633_nm": 0.7, "colour_CIELAB": {"L*": 83, "a*": -5, "b*": 11, "C*": 12}, "sunlight_absorbed_by_an_opaque_piece_percent": 29, "daylight_through_a_10_nm_film_percent": 30, "width_of_hyperbolic_range_eV": 0.0, "absorption_of_a_small_sphere_in_water_um2_per_um3": {"400 to 700 nm": 21, "700 to 1350 nm": 4.0}, "mean_interband_ε2_from_800_to_2500_nm": 25}, "structure": {"cell": {"a": 4.218, "c": 10.708}, "sites": [["Ca", "2a", 0, 0, 0], ["Zn", "2a", 0, 0, 0.3884], ["Zn", "4b", 0, 0.5, 0.2569], ["Al", "2a", 0, 0, 0.6229]], "relaxed_in": "r²SCAN", "starting_structure": "a calculated one from the Alexandria database"}, "ground_state": {"method": "r²SCAN", "program": "dft", "energy_above_hull_meV_per_atom": 56, "magnetic_order": "none"}, "notes_on_the_results": {"notes": ["The free electrons' plasma energy is 6.86 eV (6.6 across c and 7.3 along c). With the transitions between bands, the lowest plasmon lies at 12.12 eV, where the mean ε₁ rises through zero and ε₂, with the free electrons' part, is 0.48.", "Up to 8 eV, the mean ε₂ of the transitions between bands has a local peak of 15 at 3.2 eV. It is already over 1 at 0.3 eV, the lowest energy that is looked at, so no onset is given. A clear window, in which it stays under 1 just above the plasmon, is looked for only where the plasmon lies under 5 eV.", "At 633 nm, depending on the polarisation, it reflects 63% across c and 65% along c, a contrast of 2 points.", "Between 0.5 and 5 eV, a small sphere of it in water absorbs with its most prominent peak at 2.81 eV, where its cross-section for each volume is 29 μm² per μm³ and ε is −4.2 + 9.2i for the polarisation that absorbs most. By 5 eV that cross-section has risen further, to 108. The sphere's plasmon needs ε₁ near −3.5 and a small ε₂.", "From 2.55 eV to 3.11 eV, ε₁ is negative for one polarisation and positive for another. But to count as hyperbolic it has to be larger in size than ε₂ in both, and no such range is 0.05 eV wide. Within that stretch it comes nearest at 2.80 eV, where ε is −4.3 + 9.1i across c and 2.8 + 11i along c."]}, "run_times": {"this_property": ["r²SCAN single point with independent-particle optics (5 atoms, 600 k-points, 60 bands, k·p interpolation between the k-points): 40 s on 4 vCPUs (Intel Xeon)."]}}